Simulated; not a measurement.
{"formula": "CrFe2Rh", "space_group": "I4/mmm", "property": "surface energy and work function", "of": {"face": "(1 1 2)", "termination": "CrFe2Rh, with CrFe2Rh at 2.15 Å beneath it as cut"}, "method": {"name": "r²SCAN on a slab", "program": "dft", "known_error": "In our r²SCAN tests on four faces of Fe and Ni, work functions were 0.25 to 1.0 eV too low, and Fe's mean surface energy matched measurement; other magnets' are untested."}, "notes": ["The slab was started in the crystal's magnetic order, and no other was tried at the face.", "The surface stress is rough: in our test on one face of a metal, it went from 0.8 to 1.9 N/m with the mesh and the thickness.", "The moments are sizes, for each element's outermost atoms, however deep those lie. Each is within a sphere whose radius is about 0.4 of its atom's shortest bond, so a change in that bond at the face changes the value by that alone.", "The cut breaks 16.6 Cr–Fe (2.64 Å), 16.6 Fe–Rh (2.64 Å), 8.3 Cr–Rh (2.63 Å) and 8.3 Fe–Fe (2.63 Å) bonds per nm², for the two new faces together.", "The slab is bare and stoichiometric. A learned potential (PET-OMat) chose its cut and starting positions, from which r²SCAN relaxed it. A reconstruction may have been missed, and no other thickness was tried.", "The remaining notes are on the crystal's structure and ground state.", "r²SCAN puts the magnetic metals Cr, Fe and Co too low in energy beside many of their compounds, so one that has been made can seem unstable, most of all where that element is among its competing phases.", "r²SCAN can give a metal moments that are too large, or that the real one lacks, and can choose the wrong order."], "values": {"surface_energy_J_per_m2": 2.07, "work_function_eV": 4.73, "tensile_surface_stress_averaged_over_directions_N_per_m": 1.5, "outer_atoms_move_out_from_slab_middle_A": {"Cr": 0.04, "Rh": -0.06, "Fe": -0.02}, "moment_within_spheres_of_topmost_atoms_μB": {"Cr": 3.47, "Rh": 0.53, "Fe": 3.13}, "their_moment_within_spheres_in_the_crystal_μB": {"Cr": 3.09, "Rh": 0.43, "Fe": 2.99}}, "structure": {"cell": {"a": 3.722, "c": 7.489}, "sites": [["Cr", "2a", 0, 0, 0], ["Fe", "4d", 0, 0.5, 0.25], ["Rh", "2b", 0, 0, 0.5]], "relaxed_in": "r²SCAN", "starting_structure": "a calculated one from the Alexandria database", "slab": {"atoms": 20, "thickness_A": 10.8, "surface_cell": {"a": 4.58, "b": 5.26, "gamma": 90.0}}}, "ground_state": {"method": "r²SCAN", "program": "dft", "energy_above_hull_meV_per_atom": 102, "magnetic_order": "ferrimagnetic"}, "run_times": {"this_property": ["The learned potential PET-OMat, first guess at the structure, which DFT may not use (4 atoms): 8 s on 4 vCPUs (Intel Xeon).", "The learned potential PET-OMat, screening and relaxations of candidate slabs, 3 runs (at most 96 atoms): from 20 s (1 face) to 82 s (13 faces) on 16 vCPUs, summing to 2.0 min.", "r²SCAN relaxation in a fixed cell, 4 runs (spin-polarised, cell with vacuum): from 85 s (12 atoms, 100 k-points, 5 steps) to 13 min (32 atoms, 50 k-points, 5 steps) on 16 vCPUs, summing to 23 min.", "r²SCAN single point, 5 runs (spin-polarised): from 61 s (12 atoms, 225 k-points, cell with vacuum) to 3.6 min (32 atoms, 105 k-points, cell with vacuum) on 16 vCPUs, summing to 11 min.", "r²SCAN single point, 3 runs (4 atoms, spin-polarised): from 2.3 min (4,050 k-points) to 13 min (4,092 k-points) on 4 vCPUs, summing to 21 min.", "Together these used 11 vCPU-hours.", "These runs were for 4 cuts of its faces together."]}}